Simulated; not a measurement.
{"material": "amorphous La₀.₈Sc₀.₂O₁.₀₉N₀.₂₇ on GaN", "family": "amorphous insulators on GaN and silicon carbide", "design": {"channel": "GaN", "host": "La", "guest": "Sc", "share": 0.2, "nitrogen": 0.2}, "what": "one periodic stack of amorphous La₀.₈Sc₀.₂O₁.₀₉N₀.₂₇ and GaN(0001), with two interfaces", "formula": "Ga120La33Sc8H18N133O51", "method": "Quenched from the melt with the learned potential PET-MAD, and partly relaxed in r²SCAN with the channel's inner planes held. The barriers use this stack's line-up, HSE06 edges for the channel, and dielectric-dependent PBE0 edges for the vibrating glass. The channel is two mirrored halves, whose backs are capped with hydrogen and face each other across a gap.", "check_against_measurements": {"summary": "Barriers for holes were compared with 18 photoemission values from three groups, mostly of simple oxides on GaN. A change of insulator within one group's values was 0.63 eV off, against 1.03 eV for predicting no change, but among the metal oxides alone it was hardly better than predicting no change. Barriers for electrons failed the same check (1.6 eV off, no better than no change), and oxynitrides, the interface's own dipole and the other properties are unchecked.", "properties": {"barrier for holes": {"bar": "missed, with an error in a change of 0.63 eV, where 0.5 was allowed and predicting no change gives 1.03", "least_change_taken_as_resolved": "0.65 eV"}}, "failed": {"barrier for electrons": "an error in a change of 1.63 eV, against a bar of 0.50 and 1.60 for predicting no change"}}, "known_limit": "Against 12 measured cases on GaN and SiC, ten of this method's conduction edges were within about 0.8 eV, as often high as low. MgO's was about 3 eV too low, and that of an oxide of Al and Ti 1.5 eV too high. So a change in the barrier for electrons between insulators was no better than predicting none.", "caveats": ["By our own rule, a cell is partly crystallised if its cations' strongest Bragg peak is over half a perfect crystal's. Glassy ones have 0.15 to 0.4 of it, and some lie between.", "The hybrid's gaps of these glasses can miss those of real films by about 2 eV either way. Silica's is 9.9 eV against a measured 8.9 (Afanas'ev and Stesmans, 2000), and MgO's barriers on GaN are 2.3 eV for holes and 0.1 for electrons, against a measured 1.2 and 2.8 (Supardan and colleagues, 2019)."], "against_photoemission": "This very pair wasn't compared. In the check's La₂O₃ on GaN, the barrier for holes is 0.97 eV below one group's measured value. Nitrogen moves the valence edge, and this design may miss by another amount.", "quench_ps": 13.8, "partly_crystallised": false, "strongest_bragg_peak_of_the_cations": 0.251, "barriers_ev": {"electrons": 1.585, "holes": -1.099}, "r2scan_gap_at_one_k_point_ev": 0.925, "largest_force_left_ev_angstrom": 0.884, "structure_from_learned_potential": {"lattice_angstrom": [[9.567, 5.524, 0.0], [-9.567, 5.524, 0.0], [0.0, 0.0, 47.583]], "sites_fractional": [["Ga", 0.0013, 0.5033, 0.575], ["Ga", 0.1669, 0.8371, 0.581], ["Ga", 0.9994, 0.9987, 0.5884], ["Ga", 0.1733, 0.3446, 0.5902], ["Ga", 0.3329, 0.6741, 0.591], ["Ga", 0.3292, 0.1645, 0.5887], ["Ga", 0.5052, 0.4942, 0.5913], ["Ga", 0.6683, 0.8283, 0.5955], ["Ga", 0.506, 0.0024, 0.5922], ["Ga", 0.6773, 0.3342, 0.5899], ["Ga", 0.8352, 0.6652, 0.592], ["Ga", 0.8355, 0.1603, 0.5925], ["N", 0.1699, 0.6712, 0.574], ["N", 0.3376, 0.0001, 0.5759], ["N", 0.1653, 0.1724, 0.5762], ["N", 0.341, 0.5086, 0.5773], ["N", 0.504, 0.8351, 0.5782], ["N", 0.5039, 0.3274, 0.5765], ["N", 0.6693, 0.6641, 0.5777], ["N", 0.8307, 0.9953, 0.5768], ["N", 0.672, 0.1655, 0.5768], ["N", 0.834, 0.5036, 0.5745], ["N", 0.9979, 0.8303, 0.5749], ["N", 0.0018, 0.3348, 0.5755], ["Ga", 0.1715, 0.6697, 0.532], ["Ga", 0.3375, 0.003, 0.5342], ["Ga", 0.1664, 0.1674, 0.5351], ["Ga", 0.3353, 0.5014, 0.5358], ["Ga", 0.5025, 0.8345, 0.5366], ["Ga", 0.5007, 0.3334, 0.5354], ["Ga", 0.6662, 0.6673, 0.5365], ["Ga", 0.8311, 0.9983, 0.5359], ["Ga", 0.6676, 0.1662, 0.5359], ["Ga", 0.8279, 0.5004, 0.5332], ["Ga", 0.9969, 0.8325, 0.5338], ["Ga", 0.9996, 0.3273, 0.5338], ["N", 0.0, 0.5, 0.5216], ["N", 0.1667, 0.8333, 0.5216], ["N", 0.0, 0.0, 0.5216], ["N", 0.1667, 0.3333, 0.5216], ["N", 0.3333, 0.6667, 0.5216], ["N", 0.3333, 0.1667, 0.5216], ["N", 0.5, 0.5, 0.5216], ["N", 0.6667, 0.8333, 0.5216], ["N", 0.5, 0.0, 0.5216], ["N", 0.6667, 0.3333, 0.5216], ["N", 0.8333, 0.6667, 0.5216], ["N", 0.8333, 0.1667, 0.5216], ["Ga", 0.0, 0.5, 0.4805], ["Ga", 0.1667, 0.8333, 0.4805], ["Ga", 0.0, 0.0, 0.4805], ["Ga", 0.1667, 0.3333, 0.4805], ["Ga", 0.3333, 0.6667, 0.4805], ["Ga", 0.3333, 0.1667, 0.4805], ["Ga", 0.5, 0.5, 0.4805], ["Ga", 0.6667, 0.8333, 0.4805], ["Ga", 0.5, 0.0, 0.4805], ["Ga", 0.6667, 0.3333, 0.4805], ["Ga", 0.8333, 0.6667, 0.4805], ["Ga", 0.8333, 0.1667, 0.4805], ["N", 0.1667, 0.6667, 0.467], ["N", 0.3333, 1.0, 0.467], ["N", 0.1667, 0.1667, 0.467], ["N", 0.3333, 0.5, 0.467], ["N", 0.5, 0.8333, 0.467], ["N", 0.5, 0.3333, 0.467], ["N", 0.6667, 0.6667, 0.467], ["N", 0.8333, 1.0, 0.467], ["N", 0.6667, 0.1667, 0.467], ["N", 0.8333, 0.5, 0.467], ["N", 0.0, 0.8333, 0.467], ["N", 1.0, 0.3333, 0.467], ["Ga", 0.1667, 0.6667, 0.4259], ["Ga", 0.3333, 1.0, 0.4259], ["Ga", 0.1667, 0.1667, 0.4259], ["Ga", 0.3333, 0.5, 0.4259], ["Ga", 0.5, 0.8333, 0.4259], ["Ga", 0.5, 0.3333, 0.4259], ["Ga", 0.6667, 0.6667, 0.4259], ["Ga", 0.8333, 1.0, 0.4259], ["Ga", 0.6667, 0.1667, 0.4259], ["Ga", 0.8333, 0.5, 0.4259], ["Ga", 0.0, 0.8333, 0.4259], ["Ga", 1.0, 0.3333, 0.4259], ["N", 0.0, 0.5, 0.4125], ["N", 0.1667, 0.8333, 0.4125], ["N", 0.0, 0.0, 0.4125], ["N", 0.1667, 0.3333, 0.4125], ["N", 0.3333, 0.6667, 0.4125], ["N", 0.3333, 0.1667, 0.4125], ["N", 0.5, 0.5, 0.4125], ["N", 0.6667, 0.8333, 0.4125], ["N", 0.5, 0.0, 0.4125], ["N", 0.6667, 0.3333, 0.4125], ["N", 0.8333, 0.6667, 0.4125], ["N", 0.8333, 0.1667, 0.4125], ["Ga", 0.0, 0.5, 0.3713], ["Ga", 0.1667, 0.8333, 0.3713], ["Ga", 0.0, 0.0, 0.3713], ["Ga", 0.1667, 0.3333, 0.3713], ["Ga", 0.3333, 0.6667, 0.3713], ["Ga", 0.3333, 0.1667, 0.3713], ["Ga", 0.5, 0.5, 0.3713], ["Ga", 0.6667, 0.8333, 0.3713], ["Ga", 0.5, 0.0, 0.3713], ["Ga", 0.6667, 0.3333, 0.3713], ["Ga", 0.8333, 0.6667, 0.3713], ["Ga", 0.8333, 0.1667, 0.3713], ["N", 0.1667, 0.6667, 0.3579], ["N", 0.3333, 1.0, 0.3579], ["N", 0.1667, 0.1667, 0.3579], ["N", 0.3333, 0.5, 0.3579], ["N", 0.5, 0.8333, 0.3579], ["N", 0.5, 0.3333, 0.3579], ["N", 0.6667, 0.6667, 0.3579], ["N", 0.8333, 1.0, 0.3579], ["N", 0.6667, 0.1667, 0.3579], ["N", 0.8333, 0.5, 0.3579], ["N", 0.0, 0.8333, 0.3579], ["N", 1.0, 0.3333, 0.3579], ["H", 0.3333, 1.0, 0.3364], ["H", 0.1667, 0.1667, 0.3364], ["H", 0.3333, 0.5, 0.3364], ["H", 0.5, 0.8333, 0.3364], ["H", 0.6667, 0.6667, 0.3364], ["H", 0.6667, 0.1667, 0.3364], ["H", 0.8333, 0.5, 0.3364], ["H", 0.0, 0.8333, 0.3364], ["H", 1.0, 0.3333, 0.3364], ["Ga", 0.0076, 0.4908, 0.9999], ["Ga", 0.1638, 0.8296, 0.0083], ["Ga", 0.0076, 0.0033, 0.9994], ["Ga", 0.1662, 0.3246, 0.002], ["Ga", 0.3351, 0.6742, 0.9973], ["Ga", 0.3393, 0.164, 0.9966], ["Ga", 0.4954, 0.5068, 0.9948], ["Ga", 0.6797, 0.8348, 0.0014], ["Ga", 0.5055, 0.9987, 0.0064], ["Ga", 0.6723, 0.3429, 0.0011], ["Ga", 0.8392, 0.6652, 0.9993], ["Ga", 0.8329, 0.1622, 0.0008], ["N", 0.1676, 0.6642, 0.0138], ["N", 0.3358, 0.997, 0.0131], ["N", 0.1766, 0.1634, 0.0137], ["N", 0.3303, 0.5033, 0.0122], ["N", 0.5065, 0.8324, 0.0133], ["N", 0.4987, 0.3376, 0.0108], ["N", 0.6683, 0.6602, 0.0122], ["N", 0.8415, 0.0013, 0.0145], ["N", 0.6664, 0.1699, 0.0137], ["N", 0.8449, 0.5021, 0.0136], ["N", 0.0, 0.8339, 0.0145], ["N", 0.0003, 0.3262, 0.0149], ["Ga", 0.1667, 0.6636, 0.0555], ["Ga", 0.3341, 0.0022, 0.056], ["Ga", 0.1679, 0.1659, 0.0546], ["Ga", 0.3338, 0.5004, 0.0537], ["Ga", 0.5005, 0.831, 0.0553], ["Ga", 0.4989, 0.3349, 0.0532], ["Ga", 0.666, 0.664, 0.0539], ["Ga", 0.8348, 0.0005, 0.055], ["Ga", 0.6687, 0.169, 0.0555], ["Ga", 0.8356, 0.501, 0.0546], ["Ga", 0.9973, 0.8335, 0.0557], ["Ga", 0.0002, 0.3325, 0.0553], ["N", 0.0, 0.5, 0.068], ["N", 0.1667, 0.8333, 0.068], ["N", 0.0, 0.0, 0.068], ["N", 0.1667, 0.3333, 0.068], ["N", 0.3333, 0.6667, 0.068], ["N", 0.3333, 0.1667, 0.068], ["N", 0.5, 0.5, 0.068], ["N", 0.6667, 0.8333, 0.068], ["N", 0.5, 0.0, 0.068], ["N", 0.6667, 0.3333, 0.068], ["N", 0.8333, 0.6667, 0.068], ["N", 0.8333, 0.1667, 0.068], ["Ga", 0.0, 0.5, 0.1092], ["Ga", 0.1667, 0.8333, 0.1092], ["Ga", 0.0, 0.0, 0.1092], ["Ga", 0.1667, 0.3333, 0.1092], ["Ga", 0.3333, 0.6667, 0.1092], ["Ga", 0.3333, 0.1667, 0.1092], ["Ga", 0.5, 0.5, 0.1092], ["Ga", 0.6667, 0.8333, 0.1092], ["Ga", 0.5, 0.0, 0.1092], ["Ga", 0.6667, 0.3333, 0.1092], ["Ga", 0.8333, 0.6667, 0.1092], ["Ga", 0.8333, 0.1667, 0.1092], ["N", 0.1667, 0.6667, 0.1226], ["N", 0.3333, 1.0, 0.1226], ["N", 0.1667, 0.1667, 0.1226], ["N", 0.3333, 0.5, 0.1226], ["N", 0.5, 0.8333, 0.1226], ["N", 0.5, 0.3333, 0.1226], ["N", 0.6667, 0.6667, 0.1226], ["N", 0.8333, 1.0, 0.1226], ["N", 0.6667, 0.1667, 0.1226], ["N", 0.8333, 0.5, 0.1226], ["N", 0.0, 0.8333, 0.1226], ["N", 1.0, 0.3333, 0.1226], ["Ga", 0.1667, 0.6667, 0.1637], ["Ga", 0.3333, 1.0, 0.1637], ["Ga", 0.1667, 0.1667, 0.1637], ["Ga", 0.3333, 0.5, 0.1637], ["Ga", 0.5, 0.8333, 0.1637], ["Ga", 0.5, 0.3333, 0.1637], ["Ga", 0.6667, 0.6667, 0.1637], ["Ga", 0.8333, 1.0, 0.1637], ["Ga", 0.6667, 0.1667, 0.1637], ["Ga", 0.8333, 0.5, 0.1637], ["Ga", 0.0, 0.8333, 0.1637], ["Ga", 1.0, 0.3333, 0.1637], ["N", 0.0, 0.5, 0.1772], ["N", 0.1667, 0.8333, 0.1772], ["N", 0.0, 0.0, 0.1772], ["N", 0.1667, 0.3333, 0.1772], ["N", 0.3333, 0.6667, 0.1772], ["N", 0.3333, 0.1667, 0.1772], ["N", 0.5, 0.5, 0.1772], ["N", 0.6667, 0.8333, 0.1772], ["N", 0.5, 0.0, 0.1772], ["N", 0.6667, 0.3333, 0.1772], ["N", 0.8333, 0.6667, 0.1772], ["N", 0.8333, 0.1667, 0.1772], ["Ga", 0.0, 0.5, 0.2183], ["Ga", 0.1667, 0.8333, 0.2183], ["Ga", 0.0, 0.0, 0.2183], ["Ga", 0.1667, 0.3333, 0.2183], ["Ga", 0.3333, 0.6667, 0.2183], ["Ga", 0.3333, 0.1667, 0.2183], ["Ga", 0.5, 0.5, 0.2183], ["Ga", 0.6667, 0.8333, 0.2183], ["Ga", 0.5, 0.0, 0.2183], ["Ga", 0.6667, 0.3333, 0.2183], ["Ga", 0.8333, 0.6667, 0.2183], ["Ga", 0.8333, 0.1667, 0.2183], ["N", 0.1667, 0.6667, 0.2318], ["N", 0.3333, 1.0, 0.2318], ["N", 0.1667, 0.1667, 0.2318], ["N", 0.3333, 0.5, 0.2318], ["N", 0.5, 0.8333, 0.2318], ["N", 0.5, 0.3333, 0.2318], ["N", 0.6667, 0.6667, 0.2318], ["N", 0.8333, 1.0, 0.2318], ["N", 0.6667, 0.1667, 0.2318], ["N", 0.8333, 0.5, 0.2318], ["N", 0.0, 0.8333, 0.2318], ["N", 1.0, 0.3333, 0.2318], ["H", 0.3333, 1.0, 0.2532], ["H", 0.1667, 0.1667, 0.2532], ["H", 0.3333, 0.5, 0.2532], ["H", 0.5, 0.8333, 0.2532], ["H", 0.6667, 0.6667, 0.2532], ["H", 0.6667, 0.1667, 0.2532], ["H", 0.8333, 0.5, 0.2532], ["H", 0.0, 0.8333, 0.2532], ["H", 1.0, 0.3333, 0.2532], ["La", 0.478, 0.5535, 0.7956], ["Sc", 0.7956, 0.5525, 0.668], ["O", 0.2787, 0.4339, 0.6918], ["N", 0.6726, 0.8167, 0.6353], ["O", 0.3566, 0.129, 0.9582], ["La", 0.5058, 0.2519, 0.6494], ["O", 0.517, 0.3175, 0.8351], ["O", 0.4574, 0.5382, 0.9574], ["O", 0.8227, 0.2675, 0.9143], ["La", 0.4568, 0.044, 0.7349], ["O", 0.6234, 0.8115, 0.8083], ["O", 0.4767, 0.5743, 0.8511], ["N", 0.614, 0.415, 0.6887], ["Sc", 0.2559, 0.4955, 0.9469], ["La", 0.3331, 0.8708, 0.6649], ["O", 0.8607, 0.6647, 0.6302], ["O", 0.5078, 0.0214, 0.6308], ["O", 0.185, 0.9545, 0.8413], ["O", 0.1036, 0.4912, 0.7426], ["Sc", 0.97, 0.2534, 0.9383], ["O", 0.2624, 0.8506, 0.7134], ["O", 0.8994, 0.4422, 0.6811], ["N", 0.8731, 0.1853, 0.6314], ["La", 0.1482, 0.185, 0.784], ["O", 0.2934, 0.793, 0.8859], ["O", 0.3081, 0.7271, 0.7784], ["O", 0.6386, 0.0777, 0.7814], ["O", 0.8406, 0.8719, 0.7444], ["La", 0.8021, 0.0908, 0.8203], ["La", 0.8888, 0.5111, 0.936], ["La", 0.4009, 0.336, 0.7168], ["La", 0.8428, 0.7653, 0.8046], ["O", 0.1541, 0.2975, 0.9631], ["La", 0.8786, 0.3384, 0.8665], ["Sc", 0.5061, 0.8728, 0.7888], ["La", 0.2254, 0.8881, 0.7962], ["O", 0.0002, 0.2184, 0.8519], ["O", 0.2921, 0.6892, 0.6286], ["La", 0.0694, 0.473, 0.7936], ["N", 0.5293, 0.9623, 0.9277], ["La", 0.0701, 0.7215, 0.8638], ["N", 0.4595, 0.7771, 0.6841], ["La", 0.6112, 0.2745, 0.794], ["O", 0.0354, 0.0021, 0.9618], ["O", 0.9714, 0.0085, 0.8122], ["La", 0.4944, 0.816, 0.8608], ["O", 0.955, 0.2288, 0.7813], ["La", 0.6471, 0.5176, 0.8653], ["N", 0.6847, 0.0477, 0.8655], ["La", 0.8731, 0.8465, 0.9312], ["La", 0.4061, 0.1259, 0.8612], ["O", 0.5424, 0.112, 0.6867], ["N", 0.3248, 0.0966, 0.7676], ["O", 0.7279, 0.3626, 0.6278], ["N", 0.2455, 0.4069, 0.8044], ["La", 0.5826, 0.1962, 0.9342], ["La", 0.3197, 0.682, 0.729], ["Sc", 0.5369, 0.7779, 0.9411], ["La", 0.6981, 0.0214, 0.661], ["O", 0.0393, 0.4667, 0.9612], ["O", 0.551, 0.8733, 0.7442], ["La", 0.288, 0.8594, 0.9306], ["La", 0.6494, 0.7484, 0.7127], ["O", 0.555, 0.2988, 0.8945], ["O", 0.6981, 0.3777, 0.9634], ["Sc", 0.857, 0.8346, 0.6507], ["O", 0.7043, 0.8405, 0.9635], ["O", 0.2995, 0.1372, 0.6263], ["O", 0.8804, 0.5385, 0.8885], ["La", 0.753, 0.5508, 0.7433], ["O", 0.0031, 0.7073, 0.7866], ["N", 0.655, 0.3109, 0.7424], ["O", 0.2447, 0.1976, 0.8766], ["N", 0.8518, 0.7281, 0.6906], ["O", 0.9409, 0.0822, 0.9132], ["O", 0.1688, 0.3993, 0.9114], ["Sc", 0.7272, 0.0304, 0.9054], ["O", 0.4301, 0.9252, 0.8238], ["La", 0.0526, 0.3334, 0.7107], ["O", 0.806, 0.1684, 0.7079], ["La", 0.0201, 0.0102, 0.8623], ["O", 0.6737, 0.521, 0.7906], ["N", 0.3272, 0.7044, 0.9579], ["La", 0.23, 0.4033, 0.8587], ["O", 0.8141, 0.1562, 0.9634], ["O", 0.0847, 0.1706, 0.7351], ["O", 0.9317, 0.0099, 0.6789], ["La", 0.1318, 0.1692, 0.6514], ["La", 0.9681, 0.4126, 0.6368], ["O", 0.1757, 0.3828, 0.6285], ["Sc", 0.7107, 0.2909, 0.7026], ["N", 0.8618, 0.7431, 0.8521], ["La", 0.2001, 0.1595, 0.9274], ["O", 0.8095, 0.3171, 0.8202], ["O", 0.0101, 0.9704, 0.6257], ["O", 0.1044, 0.9175, 0.9076], ["N", 0.5303, 0.5564, 0.7418], ["O", 0.4955, 0.4568, 0.629], ["La", 0.0453, 0.9494, 0.7139], ["O", 0.6526, 0.812, 0.9056], ["La", 0.8029, 0.0621, 0.7494], ["La", 0.4137, 0.5908, 0.6514], ["O", 0.8836, 0.6832, 0.9615], ["O", 0.2587, 0.1313, 0.6881], ["O", 0.0937, 0.5272, 0.8456]]}, "structure_after_r2scan": {"lattice_angstrom": [[9.567, 5.524, 0.0], [-9.567, 5.524, 0.0], [0.0, 0.0, 47.583]], "sites_fractional": [["Ga", 0.9988, 0.5029, 0.5767], ["Ga", 0.1649, 0.8375, 0.5823], ["Ga", 0.9958, 0.9994, 0.5886], ["Ga", 0.1697, 0.344, 0.5897], ["Ga", 0.3295, 0.6747, 0.5912], ["Ga", 0.3237, 0.1677, 0.5884], ["Ga", 0.5042, 0.4981, 0.5923], ["Ga", 0.6634, 0.8302, 0.5957], ["Ga", 0.5013, 0.0031, 0.5921], ["Ga", 0.6713, 0.335, 0.5911], ["Ga", 0.8331, 0.6675, 0.5916], ["Ga", 0.8327, 0.1625, 0.5927], ["N", 0.1665, 0.6714, 0.5739], ["N", 0.3336, 0.0025, 0.576], ["N", 0.1596, 0.172, 0.5752], ["N", 0.339, 0.5096, 0.5773], ["N", 0.4993, 0.8361, 0.5779], ["N", 0.5006, 0.3305, 0.5768], ["N", 0.6675, 0.6667, 0.5776], ["N", 0.8274, 0.9969, 0.5768], ["N", 0.6685, 0.1677, 0.5771], ["N", 0.8312, 0.5031, 0.575], ["N", 0.9969, 0.832, 0.575], ["N", 0.9983, 0.3346, 0.5752], ["Ga", 0.1707, 0.6693, 0.5326], ["Ga", 0.3367, 0.0028, 0.5347], ["Ga", 0.1654, 0.1672, 0.5349], ["Ga", 0.3356, 0.5019, 0.5362], ["Ga", 0.5019, 0.8345, 0.5368], ["Ga", 0.5006, 0.3339, 0.5359], ["Ga", 0.6658, 0.6676, 0.5368], ["Ga", 0.8307, 0.9986, 0.5363], ["Ga", 0.6673, 0.1667, 0.5363], ["Ga", 0.8281, 0.5003, 0.5339], ["Ga", 0.9972, 0.8329, 0.5343], ["Ga", 0.9993, 0.3282, 0.5341], ["N", 0.0, 0.5, 0.5216], ["N", 0.1667, 0.8333, 0.5216], ["N", 0.0, 0.0, 0.5216], ["N", 0.1667, 0.3333, 0.5216], ["N", 0.3333, 0.6667, 0.5216], ["N", 0.3333, 0.1667, 0.5216], ["N", 0.5, 0.5, 0.5216], ["N", 0.6667, 0.8333, 0.5216], ["N", 0.5, 0.0, 0.5216], ["N", 0.6667, 0.3333, 0.5216], ["N", 0.8333, 0.6667, 0.5216], ["N", 0.8333, 0.1667, 0.5216], ["Ga", 0.0, 0.5, 0.4805], ["Ga", 0.1667, 0.8333, 0.4805], ["Ga", 0.0, 0.0, 0.4805], ["Ga", 0.1667, 0.3333, 0.4805], ["Ga", 0.3333, 0.6667, 0.4805], ["Ga", 0.3333, 0.1667, 0.4805], ["Ga", 0.5, 0.5, 0.4805], ["Ga", 0.6667, 0.8333, 0.4805], ["Ga", 0.5, 0.0, 0.4805], ["Ga", 0.6667, 0.3333, 0.4805], ["Ga", 0.8333, 0.6667, 0.4805], ["Ga", 0.8333, 0.1667, 0.4805], ["N", 0.1667, 0.6667, 0.467], ["N", 0.3333, 1.0, 0.467], ["N", 0.1667, 0.1667, 0.467], ["N", 0.3333, 0.5, 0.467], ["N", 0.5, 0.8333, 0.467], ["N", 0.5, 0.3333, 0.467], ["N", 0.6667, 0.6667, 0.467], ["N", 0.8333, 1.0, 0.467], ["N", 0.6667, 0.1667, 0.467], ["N", 0.8333, 0.5, 0.467], ["N", 0.0, 0.8333, 0.467], ["N", 1.0, 0.3333, 0.467], ["Ga", 0.1667, 0.6667, 0.4259], ["Ga", 0.3333, 1.0, 0.4259], ["Ga", 0.1667, 0.1667, 0.4259], ["Ga", 0.3333, 0.5, 0.4259], ["Ga", 0.5, 0.8333, 0.4259], ["Ga", 0.5, 0.3333, 0.4259], ["Ga", 0.6667, 0.6667, 0.4259], ["Ga", 0.8333, 1.0, 0.4259], ["Ga", 0.6667, 0.1667, 0.4259], ["Ga", 0.8333, 0.5, 0.4259], ["Ga", 0.0, 0.8333, 0.4259], ["Ga", 1.0, 0.3333, 0.4259], ["N", 0.0, 0.5, 0.4125], ["N", 0.1667, 0.8333, 0.4125], ["N", 0.0, 0.0, 0.4125], ["N", 0.1667, 0.3333, 0.4125], ["N", 0.3333, 0.6667, 0.4125], ["N", 0.3333, 0.1667, 0.4125], ["N", 0.5, 0.5, 0.4125], ["N", 0.6667, 0.8333, 0.4125], ["N", 0.5, 0.0, 0.4125], ["N", 0.6667, 0.3333, 0.4125], ["N", 0.8333, 0.6667, 0.4125], ["N", 0.8333, 0.1667, 0.4125], ["Ga", 0.0, 0.5, 0.3713], ["Ga", 0.1667, 0.8333, 0.3713], ["Ga", 0.0, 0.0, 0.3713], ["Ga", 0.1667, 0.3333, 0.3713], ["Ga", 0.3333, 0.6667, 0.3713], ["Ga", 0.3333, 0.1667, 0.3713], ["Ga", 0.5, 0.5, 0.3713], ["Ga", 0.6667, 0.8333, 0.3713], ["Ga", 0.5, 0.0, 0.3713], ["Ga", 0.6667, 0.3333, 0.3713], ["Ga", 0.8333, 0.6667, 0.3713], ["Ga", 0.8333, 0.1667, 0.3713], ["N", 0.1667, 0.6667, 0.3579], ["N", 0.3333, 1.0, 0.3579], ["N", 0.1667, 0.1667, 0.3579], ["N", 0.3333, 0.5, 0.3579], ["N", 0.5, 0.8333, 0.3579], ["N", 0.5, 0.3333, 0.3579], ["N", 0.6667, 0.6667, 0.3579], ["N", 0.8333, 1.0, 0.3579], ["N", 0.6667, 0.1667, 0.3579], ["N", 0.8333, 0.5, 0.3579], ["N", 0.0, 0.8333, 0.3579], ["N", 1.0, 0.3333, 0.3579], ["H", 0.3333, 1.0, 0.3364], ["H", 0.1667, 0.1667, 0.3364], ["H", 0.3333, 0.5, 0.3364], ["H", 0.5, 0.8333, 0.3364], ["H", 0.6667, 0.6667, 0.3364], ["H", 0.6667, 0.1667, 0.3364], ["H", 0.8333, 0.5, 0.3364], ["H", 0.0, 0.8333, 0.3364], ["H", 1.0, 0.3333, 0.3364], ["Ga", 0.0074, 0.4934, 0.9992], ["Ga", 0.163, 0.8304, 0.0074], ["Ga", 0.0078, 0.0059, 0.9989], ["Ga", 0.1646, 0.3251, 0.001], ["Ga", 0.3359, 0.6766, 0.9969], ["Ga", 0.3381, 0.164, 0.9972], ["Ga", 0.4936, 0.5071, 0.9942], ["Ga", 0.6793, 0.8364, 0.0001], ["Ga", 0.5034, 0.9988, 0.0071], ["Ga", 0.6714, 0.3454, 0.0003], ["Ga", 0.8398, 0.6671, 0.9984], ["Ga", 0.8332, 0.1653, 0.9994], ["N", 0.1675, 0.6658, 0.0139], ["N", 0.3343, 0.9972, 0.0143], ["N", 0.1761, 0.1655, 0.0138], ["N", 0.3295, 0.5037, 0.0121], ["N", 0.5074, 0.8338, 0.0136], ["N", 0.4982, 0.3388, 0.0111], ["N", 0.6683, 0.6619, 0.0117], ["N", 0.8406, 0.0037, 0.0139], ["N", 0.6658, 0.1714, 0.0134], ["N", 0.8443, 0.5038, 0.0134], ["N", 0.9998, 0.8359, 0.0143], ["N", 0.9997, 0.328, 0.0144], ["Ga", 0.1666, 0.664, 0.055], ["Ga", 0.3334, 0.0017, 0.056], ["Ga", 0.1679, 0.1665, 0.0543], ["Ga", 0.3334, 0.5003, 0.0532], ["Ga", 0.5007, 0.8308, 0.055], ["Ga", 0.4989, 0.3353, 0.0528], ["Ga", 0.666, 0.6641, 0.0532], ["Ga", 0.8347, 0.0009, 0.0543], ["Ga", 0.6689, 0.1696, 0.055], ["Ga", 0.8358, 0.5014, 0.0541], ["Ga", 0.9973, 0.8336, 0.0552], ["Ga", 0.0002, 0.3326, 0.0546], ["N", 0.0, 0.5, 0.068], ["N", 0.1667, 0.8333, 0.068], ["N", 0.0, 0.0, 0.068], ["N", 0.1667, 0.3333, 0.068], ["N", 0.3333, 0.6667, 0.068], ["N", 0.3333, 0.1667, 0.068], ["N", 0.5, 0.5, 0.068], ["N", 0.6667, 0.8333, 0.068], ["N", 0.5, 0.0, 0.068], ["N", 0.6667, 0.3333, 0.068], ["N", 0.8333, 0.6667, 0.068], ["N", 0.8333, 0.1667, 0.068], ["Ga", 0.0, 0.5, 0.1092], ["Ga", 0.1667, 0.8333, 0.1092], ["Ga", 0.0, 0.0, 0.1092], ["Ga", 0.1667, 0.3333, 0.1092], ["Ga", 0.3333, 0.6667, 0.1092], ["Ga", 0.3333, 0.1667, 0.1092], ["Ga", 0.5, 0.5, 0.1092], ["Ga", 0.6667, 0.8333, 0.1092], ["Ga", 0.5, 0.0, 0.1092], ["Ga", 0.6667, 0.3333, 0.1092], ["Ga", 0.8333, 0.6667, 0.1092], ["Ga", 0.8333, 0.1667, 0.1092], ["N", 0.1667, 0.6667, 0.1226], ["N", 0.3333, 1.0, 0.1226], ["N", 0.1667, 0.1667, 0.1226], ["N", 0.3333, 0.5, 0.1226], ["N", 0.5, 0.8333, 0.1226], ["N", 0.5, 0.3333, 0.1226], ["N", 0.6667, 0.6667, 0.1226], ["N", 0.8333, 1.0, 0.1226], ["N", 0.6667, 0.1667, 0.1226], ["N", 0.8333, 0.5, 0.1226], ["N", 0.0, 0.8333, 0.1226], ["N", 1.0, 0.3333, 0.1226], ["Ga", 0.1667, 0.6667, 0.1637], ["Ga", 0.3333, 1.0, 0.1637], ["Ga", 0.1667, 0.1667, 0.1637], ["Ga", 0.3333, 0.5, 0.1637], ["Ga", 0.5, 0.8333, 0.1637], ["Ga", 0.5, 0.3333, 0.1637], ["Ga", 0.6667, 0.6667, 0.1637], ["Ga", 0.8333, 1.0, 0.1637], ["Ga", 0.6667, 0.1667, 0.1637], ["Ga", 0.8333, 0.5, 0.1637], ["Ga", 0.0, 0.8333, 0.1637], ["Ga", 1.0, 0.3333, 0.1637], ["N", 0.0, 0.5, 0.1772], ["N", 0.1667, 0.8333, 0.1772], ["N", 0.0, 0.0, 0.1772], ["N", 0.1667, 0.3333, 0.1772], ["N", 0.3333, 0.6667, 0.1772], ["N", 0.3333, 0.1667, 0.1772], ["N", 0.5, 0.5, 0.1772], ["N", 0.6667, 0.8333, 0.1772], ["N", 0.5, 0.0, 0.1772], ["N", 0.6667, 0.3333, 0.1772], ["N", 0.8333, 0.6667, 0.1772], ["N", 0.8333, 0.1667, 0.1772], ["Ga", 0.0, 0.5, 0.2183], ["Ga", 0.1667, 0.8333, 0.2183], ["Ga", 0.0, 0.0, 0.2183], ["Ga", 0.1667, 0.3333, 0.2183], ["Ga", 0.3333, 0.6667, 0.2183], ["Ga", 0.3333, 0.1667, 0.2183], ["Ga", 0.5, 0.5, 0.2183], ["Ga", 0.6667, 0.8333, 0.2183], ["Ga", 0.5, 0.0, 0.2183], ["Ga", 0.6667, 0.3333, 0.2183], ["Ga", 0.8333, 0.6667, 0.2183], ["Ga", 0.8333, 0.1667, 0.2183], ["N", 0.1667, 0.6667, 0.2318], ["N", 0.3333, 1.0, 0.2318], ["N", 0.1667, 0.1667, 0.2318], ["N", 0.3333, 0.5, 0.2318], ["N", 0.5, 0.8333, 0.2318], ["N", 0.5, 0.3333, 0.2318], ["N", 0.6667, 0.6667, 0.2318], ["N", 0.8333, 1.0, 0.2318], ["N", 0.6667, 0.1667, 0.2318], ["N", 0.8333, 0.5, 0.2318], ["N", 0.0, 0.8333, 0.2318], ["N", 1.0, 0.3333, 0.2318], ["H", 0.3333, 1.0, 0.2532], ["H", 0.1667, 0.1667, 0.2532], ["H", 0.3333, 0.5, 0.2532], ["H", 0.5, 0.8333, 0.2532], ["H", 0.6667, 0.6667, 0.2532], ["H", 0.6667, 0.1667, 0.2532], ["H", 0.8333, 0.5, 0.2532], ["H", 0.0, 0.8333, 0.2532], ["H", 1.0, 0.3333, 0.2532], ["La", 0.4458, 0.5645, 0.7919], ["Sc", 0.7529, 0.5333, 0.6644], ["O", 0.2135, 0.3924, 0.6876], ["N", 0.6597, 0.8206, 0.6352], ["O", 0.3578, 0.1226, 0.9602], ["La", 0.4781, 0.2333, 0.6508], ["O", 0.5695, 0.3503, 0.8423], ["O", 0.4519, 0.5351, 0.9572], ["O", 0.8144, 0.2669, 0.9117], ["La", 0.4422, 0.0528, 0.7367], ["O", 0.6215, 0.8276, 0.8038], ["O", 0.4496, 0.5971, 0.8504], ["N", 0.583, 0.3965, 0.6885], ["Sc", 0.2464, 0.4974, 0.9471], ["La", 0.322, 0.8697, 0.6664], ["O", 0.8559, 0.6663, 0.6296], ["O", 0.4962, 0.0205, 0.6303], ["O", 0.172, 0.9658, 0.8408], ["O", 0.068, 0.5048, 0.7437], ["Sc", 0.9667, 0.2501, 0.9345], ["O", 0.2357, 0.8556, 0.7143], ["O", 0.8678, 0.4333, 0.6811], ["N", 0.8638, 0.19, 0.6316], ["La", 0.1353, 0.184, 0.7829], ["O", 0.2552, 0.7715, 0.8848], ["O", 0.295, 0.7123, 0.7809], ["O", 0.6165, 0.0804, 0.7805], ["O", 0.8341, 0.8516, 0.7466], ["La", 0.7895, 0.095, 0.8184], ["La", 0.8822, 0.5085, 0.9346], ["La", 0.3492, 0.3156, 0.7158], ["La", 0.8263, 0.7634, 0.8017], ["O", 0.1498, 0.2995, 0.9626], ["La", 0.82, 0.3388, 0.8627], ["Sc", 0.4889, 0.8775, 0.7886], ["La", 0.2162, 0.8956, 0.7981], ["O", 0.9718, 0.2167, 0.8512], ["O", 0.2779, 0.6855, 0.628], ["La", 0.0423, 0.4759, 0.7938], ["N", 0.5216, 0.9468, 0.9223], ["La", 0.0395, 0.7154, 0.8586], ["N", 0.421, 0.7529, 0.6849], ["La", 0.6006, 0.2919, 0.7927], ["O", 0.0375, 0.0105, 0.9617], ["O", 0.951, 0.0082, 0.8092], ["La", 0.4646, 0.8191, 0.8608], ["O", 0.9432, 0.2303, 0.7716], ["La", 0.6389, 0.5741, 0.8689], ["N", 0.6656, 0.0549, 0.8625], ["La", 0.8843, 0.859, 0.9305], ["La", 0.3966, 0.1451, 0.8602], ["O", 0.5234, 0.0976, 0.6865], ["N", 0.3254, 0.1134, 0.7714], ["O", 0.7117, 0.3639, 0.629], ["N", 0.2232, 0.4034, 0.8044], ["La", 0.5811, 0.1802, 0.9361], ["La", 0.2865, 0.6789, 0.7306], ["Sc", 0.5358, 0.7737, 0.9387], ["La", 0.6897, 0.0255, 0.6604], ["O", 0.0416, 0.477, 0.9611], ["O", 0.5236, 0.8721, 0.7441], ["La", 0.2793, 0.8552, 0.9277], ["La", 0.6124, 0.7526, 0.7098], ["O", 0.4823, 0.2444, 0.9024], ["O", 0.6936, 0.381, 0.9628], ["Sc", 0.8382, 0.8273, 0.6504], ["O", 0.701, 0.8425, 0.9624], ["O", 0.2817, 0.1512, 0.6252], ["O", 0.845, 0.5465, 0.889], ["La", 0.7004, 0.5437, 0.7356], ["O", 0.0025, 0.6961, 0.8034], ["N", 0.6356, 0.31, 0.7416], ["O", 0.2324, 0.2157, 0.8739], ["N", 0.807, 0.7076, 0.689], ["O", 0.9311, 0.0818, 0.9112], ["O", 0.1596, 0.4023, 0.912], ["Sc", 0.72, 0.0262, 0.9005], ["O", 0.4064, 0.9215, 0.8238], ["La", 0.0163, 0.3181, 0.7184], ["O", 0.7795, 0.1511, 0.7093], ["La", 0.0087, 0.0222, 0.8605], ["O", 0.6449, 0.5321, 0.7855], ["N", 0.3314, 0.7107, 0.9581], ["La", 0.1983, 0.4104, 0.858], ["O", 0.8109, 0.1664, 0.9622], ["O", 0.0988, 0.1652, 0.7326], ["O", 0.9072, 0.9968, 0.6792], ["La", 0.1089, 0.1691, 0.6528], ["La", 0.9596, 0.4156, 0.6399], ["O", 0.1664, 0.3808, 0.6272], ["Sc", 0.6895, 0.2826, 0.7026], ["N", 0.8372, 0.7568, 0.8514], ["La", 0.227, 0.1762, 0.925], ["O", 0.807, 0.3219, 0.8141], ["O", 0.9925, 0.969, 0.6258], ["O", 0.1163, 0.9451, 0.9081], ["N", 0.4766, 0.557, 0.736], ["O", 0.5, 0.4707, 0.6301], ["La", 0.0221, 0.9292, 0.7126], ["O", 0.656, 0.8028, 0.9034], ["La", 0.773, 0.033, 0.7506], ["La", 0.379, 0.5687, 0.6522], ["O", 0.8902, 0.6878, 0.9611], ["O", 0.2474, 0.1216, 0.6851], ["O", 0.05, 0.5132, 0.8476]]}, "definitions": "The barrier for holes is the channel's valence edge less the insulator's, and that for electrons is the insulator's conduction edge less the channel's. By our own rule, the glass's valence edge passes over one filled level for every 20 anions, which in oxides usually puts it 0.2 to 0.7 eV under the highest, and with nitrogen can put it further. Its conduction edge passes over up to as many empty levels that are spread over fewer than ten atoms.", "run_times": ["r²SCAN and HSE06 on the channel's crystal (4 atoms): 11 s on 16 vCPUs (Intel Xeon).", "melt, quench and vibrations of the glass with PET-MAD, 6 runs (95 atoms): 1,102 to 1,860 s each on 4 vCPUs (AMD EPYC, Intel Xeon).", "r²SCAN relaxation of the glass in the DFT code, 6 runs (95 atoms): 189 to 682 s each on 16 vCPUs (AMD EPYC, Intel Xeon).", "levels of the glass in the DFT code, once with HSE06 and twice with dielectric-dependent PBE0, 6 runs (95 atoms): 305 to 1,745 s each on 16 vCPUs (AMD EPYC, Intel Xeon).", "melt and quench of the insulator on the channel with PET-MAD, 10 runs (273 atoms): 618 to 2,883 s each on 16 vCPUs (AMD EPYC, Intel Xeon).", "r²SCAN relaxation of the stack in the DFT code, 10 runs (363 atoms): 560 to 1,389 s each on 16 vCPUs (AMD EPYC, Intel Xeon)."]}